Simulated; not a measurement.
{"formula": "NaIn2UBr6", "space_group": "R3", "property": "refractive index and optical absorption", "method": {"name": "r²SCAN+U by independent particles, moved to HSE06's gap, without excitons, local fields, phonons or spin–orbit coupling", "program": "dft", "known_error": "We have no test on magnets, and in our tests on 54 other crystals with direct gaps over 1.2 eV, it missed the refractive index measured below the gap by 3% on average."}, "notes": ["In a magnet one shift for all transitions is crude, and those within an ion's own shell, which colour many such crystals, are missing. With uranium, spin–orbit coupling could lower the edge by anything from almost nothing to about 1.2 eV, and no value from this spectrum is corrected for that. If p, d or f levels of uranium form a band edge, spin–orbit coupling mixes them, which can brighten a weak or forbidden transition, though not one that parity forbids. r²SCAN+U misplaces the f levels of uranium, so the transitions from or to them are unreliable.", "Spin–orbit coupling, which is left out, splits a partly filled f shell, and may change the gap and this spectrum markedly.", "The onsets share the error of HSE06's gap. We have no test on such magnets, and in our tests on four magnetic dioxides of actinides HSE06 missed the measured gap by 0.3 eV on average.", "Coordinates of k are in the reciprocal axes of the conventional cell.", "The remaining notes are on the crystal's structure and ground state.", "The ground state's moments on uranium are the spins alone, without the orbital moments that spin–orbit coupling brings. The real moments on uranium, and their order, may be quite different, or they may vanish.", "In our tests on UO₂, CeO₂ and CeF₃, the gap in r²SCAN+U was about 1 to 3 eV too narrow (against the measured gaps in Chen and Kaltsoyannis, J. Phys. Chem. C 126, 11426, 2022; Lukens et al., Chemical Science, 2023; and Itoh et al., Journal of Luminescence, 2009).", "With spin–orbit coupling a gap in r²SCAN+U is usually too narrow, so it needn't be nearer the real one than the gap without.", "r²SCAN+U can choose the wrong magnetic order, or give one to a crystal that really has none."], "caution": "The crystal's structure or ground state is in some doubt; see the notes after the results.", "values": {"refractive_index_at_long_wavelengths": 1.95, "electronic_permittivity": 3.8, "refractive_index_at_589_nm": 2.04, "refractive_index_at_589_nm_by_polarisation": {"across c": 2.04, "along c": 2.02}, "birefringence_at_long_wavelengths": 0.018, "birefringence_at_589_nm": 0.022, "abbe_number": 13, "onset_of_direct_absorption_at_1_per_μm_eV": 2.95, "onset_above_band_gap_eV": 0.07, "onset_of_direct_absorption_at_10_per_μm_eV": 3.45, "direct_absorption_at_589_nm_per_μm": 0, "efficiency_of_an_ideal_solar_cell_0.5_μm_thick_by_direct_absorption_percent": 5.0}, "structure": {"cell": {"a": 8.011, "c": 19.701}, "sites": [["Na", "3a", 0, 0, 0], ["In", "3a", 0, 0, 0.2135], ["In", "3a", 0, 0, 0.7185], ["U", "3a", 0, 0, 0.5045], ["Br", "9b", 0.0123, 0.595, 0.7624], ["Br", "9b", 0.024, 0.415, 0.2646]], "relaxed_in": "r²SCAN+U (U = 1 eV on uranium)", "starting_structure": "a calculated one from the Alexandria database"}, "ground_state": {"method": "r²SCAN+U", "program": "dft", "energy_above_hull_meV_per_atom": 28, "magnetic_order": "ferromagnetic", "kind_of_order_is_decided_in_this_method": false}, "notes_on_the_results": {"notes": ["Every transition is moved up by 0.57 eV, which makes the least direct gap 2.89 eV, as in HSE06. That is also its band gap, to within 0.02 eV.", "The transition across r²SCAN+U's least direct gap, at the zone-boundary point k = (0, 0, 1.5), is forbidden or nearly so: its Kane energy 2|p|²/m is under 0.01 eV. The first transition at that point whose mean Kane energy is 1 eV or more lies 1.63 eV higher.", "Up to 10 eV, the mean ε₂, smoothed by 0.1 eV, has peaks of 0.99 at 3.4 eV, 4.2 at 4.9 eV, 7.8 at 6.0 eV and 3.7 at 9.1 eV.", "Sunlight (AM1.5G) offers 2.6 mA/cm² above the band gap of 2.88 eV, of which a film 500 nm thick on a mirror, with no reflection at its front, absorbs 2.1. With only the radiative loss of a perfect absorber with that gap, a film's efficiency would be 5.0%.", "The remaining notes are on the crystal's structure and ground state.", "The magnetic order is undecided, since the lowest states are too close to rank with confidence. The spins lie 8.0 Å or more apart and hardly couple, so they would be paramagnetic at all but the lowest temperatures.", "The gap depends on the order: in r²SCAN+U and on the same k-points, another state, with opposed spins and no net moment, has a gap that is 0.06 eV wider."]}, "run_times": {"this_property": ["HSE06 single point with band energies, 2 runs (10 atoms, 3×3×3 k-mesh, bands at 4 k-points, spin-polarised): 4.7 to 4.8 min each on 16 vCPUs (Intel Xeon).", "PBEsol+U single point, 2 runs (10 atoms, 2×2×2 k-mesh, spin-polarised): 13 s to 2.1 min each on 4 vCPUs (Intel Xeon).", "PBEsol+U search for the lowest filling of the orbitals (10 atoms, 2×2×2 k-mesh, spin-polarised, light settings): 2.0 min on 4 vCPUs (Intel Xeon).", "r²SCAN+U single point with independent-particle optics, 2 runs (10 atoms, 128 k-points, spin-polarised): 57 s (1 k-point for the optics, 34 empty bands) and 9.5 min (74 empty bands, k·p interpolation between the k-points) on 16 vCPUs (Intel Xeon).", "Together these used 5.6 vCPU-hours."]}}